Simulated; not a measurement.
{"formula": "BaFe2(PO4)2", "space_group": "P3_121", "property": "electric field gradients and quadrupole couplings", "method": {"name": "r²SCAN+U (U = 2.5 eV on Fe)", "program": "dft", "known_error": "In our tests on 74 crystals, none a known magnet or with a U, 83 quadrupole couplings lay typically 10% from the measured ones, but small ones can be far off, and in four salts with nearly degenerate d orbitals Fe's Mössbauer splittings were mostly 1.6 to 3 times too large."}, "notes": ["The gradients are for atoms at rest. Vzz is the tensor's principal value of largest size. A coupling is the size of eQVzz/h, for the isotope's tabulated quadrupole moment Q (Stone, IAEA, INDC(NDS)-0833, 2021). A site's number counts its element's sites in the structure's order.", "The gradients are those of the magnetic state, whose order, uneven filling of the orbitals or slight distortion can give a site a gradient or an asymmetry that the structure's symmetry forbids. Where it makes a site's atoms differ, the largest is given. An NQR line leaves out the hyperfine field of that order, which would split it.", "The remaining notes are on the crystal's structure and ground state.", "In our tests on oxides, the gap in r²SCAN with a U missed measured ones by 0.5 eV on average, and was about as often too wide as too narrow.", "r²SCAN+U can choose the wrong magnetic order, or give one to a crystal that really has none."], "caution": "The crystal's structure or ground state is in some doubt; see the notes after the results.", "structure": {"cell": {"a": 5.268, "c": 24.783}, "sites": [["Ba", "3a", 0.0203, 0, "1/3"], ["Fe", "6c", 0.2827, 0.6616, 0.7764], ["P", "6c", 0.328, 0.6803, 0.9114], ["O", "6c", 0.0202, 0.6289, 0.9232], ["O", "6c", 0.0194, 0.571, 0.2692], ["O", "6c", 0.0655, 0.6255, 0.6048], ["O", "6c", 0.2867, 0.6125, 0.5178]], "relaxed_in": "r²SCAN+U (U = 2.5 eV on Fe)", "starting_structure": "a calculated one from the Open Quantum Materials Database"}, "values": {"sites": {"Ba": {"Vzz_1e21_V_per_m2": -4.25, "asymmetry": 0.09, "isotope": "137Ba", "quadrupole_coupling_size_MHz": 24.2, "highest_NQR_line_MHz": 12.1}, "Fe": {"Vzz_1e21_V_per_m2": 14.3, "asymmetry": 0.07}, "P": {"Vzz_1e21_V_per_m2": 0.7, "asymmetry": 0.31}, "O1": {"Vzz_1e21_V_per_m2": 8.62, "asymmetry": 0.23, "Vzz_axis": "towards a neighbouring P", "isotope": "17O", "quadrupole_coupling_size_MHz": 5.34, "highest_NQR_line_MHz": 1.58}, "O2": {"Vzz_1e21_V_per_m2": 7.76, "asymmetry": 0.44, "Vzz_axis": "towards a neighbouring P", "isotope": "17O", "quadrupole_coupling_size_MHz": 4.8, "highest_NQR_line_MHz": 1.39}, "O3": {"Vzz_1e21_V_per_m2": 7.98, "asymmetry": 0.35, "Vzz_axis": "towards a neighbouring P", "isotope": "17O", "quadrupole_coupling_size_MHz": 4.94, "highest_NQR_line_MHz": 1.45}, "O4": {"Vzz_1e21_V_per_m2": 9.47, "asymmetry": 0.26, "Vzz_axis": "towards a neighbouring P", "isotope": "17O", "quadrupole_coupling_size_MHz": 5.86, "highest_NQR_line_MHz": 1.74}}}, "ground_state": {"method": "r²SCAN+U", "program": "dft", "energy_above_hull_meV_per_atom": 30, "magnetic_order": "antiferromagnetic", "kind_of_order_is_decided_in_this_method": false}, "notes_on_the_results": {"notes": ["By Löwdin's projections, O1's p orbital along the axis of Vzz holds 1.58 electrons, and the two across it 1.79 each on average; O3's p orbital along the axis of Vzz holds 1.58 electrons, and the two across it 1.78 each on average; O4's p orbital along the axis of Vzz holds 1.58 electrons, and the two across it 1.81 each on average. These counts move charge from anions to cations, so they compare only between sites with like neighbours, and to about 0.03 electron. In our tests such counts followed large changes of a gradient, but not always those of about 10%.", "The remaining notes are on the crystal's structure and ground state.", "The crystal lies 30 meV per atom above another structure of this formula, one from the Materials Project in space group R-3.", "The magnetic order is undecided, since the lowest states are too close to rank with confidence.", "The gap depends on the order: in r²SCAN+U and on the same k-points, another state, with a net moment of 2.7 μB per formula unit, has a gap that is 0.08 eV narrower.", "The electrons with a U may settle in several states, and this is the lowest that a search found in this cell."]}, "run_times": {"this_property": ["r²SCAN+U single point with electric field gradients (39 atoms, 98 k-points, spin-polarised): 6.0 min on 16 vCPUs (Intel Xeon).", "r²SCAN+U single point (39 atoms, 98 k-points, spin-polarised): 3.3 min on 16 vCPUs (AMD EPYC).", "Together these used 2.5 vCPU-hours."]}}